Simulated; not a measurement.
{"property": "adsorption energy", "adsorbate": "InCl3", "adsorbate_name": "indium trichloride", "adsorbate_formula": "Cl3In", "surface": "bare TiN(100)", "series": ["Adsorption of the compounds MCl3 on bare TiN(100), changing the central atom M", "Adsorption of InCl3 on the metals, nitrides and oxides that meet in selective deposition, changing the surface"], "definition": "The energy of the slab with one adsorbate, less those of the relaxed clean slab and the free adsorbate, so that a negative one means binding. It has no zero-point, thermal or spin–orbit term.", "method": "Plane-wave PAW DFT, with a dipole correction and Gaussian smearing of 0.2 eV, extrapolated to none. r²SCAN+rVV10 relaxed the slabs at a cutoff of 570 eV with a shifted 2×2 mesh, and their energies are single points with a Γ-centred 3×3 mesh. rev-vdW-DF2 and vdW-DF2 each relaxed the lowest structure and its references again, with no search of its own (so a looser form may be lower in it) and with the slab scaled to its own lattice, at 510 eV (570 for vdW-DF2). The free adsorbate is in a box, at Γ with 0.01 eV of smearing. The DFT code's cutoffs are the middle of a smooth edge, and its single points have its search for lower electronic states. The slab's runs have no spin.", "slab": "The slab was cut from the bulk crystal, with 4 atomic layers. The lowest 2 are held at the bulk's places. Its cell has 52 Ti and 52 N, and one adsorbate on one side, which is 0.86 per nm².", "search": "The learned potential PET-MAD with D3 and another learned potential proposed poses from 208 starts and 48 further moves. DFT took a few steps in 8 trials, and went on to relax 2. The search was for the whole molecule, and didn't look for its reactions, whose products may lie much lower. Starts were put in contact, so a barrier may lie between the gas and a structure here.", "known_errors": "Against 5 measured energies of small molecules on RuO₂, IrO₂ and TiN, r²SCAN+rVV10 failed our check. It missed them by 0.47 eV on average (41% of their mean), mostly binding too strongly. The other methods' errors in the energies were 31% in rev-vdW-DF2, 17% in vdW-DF2 and 36% in RPBE. None of those adsorbates had Cl or In. Against the RPA on its own structures, on Cu, Ru, Mo and TiN, r²SCAN+rVV10 bound molecules more strongly by 0.42 eV on average (44%, in 38 cases), and atoms and radicals by 0.45 eV (12%, in 17). rev-vdW-DF2 did so by 21% and 13%. In 70 random cases, two searches that were at least as thorough as this one differed by over 0.05 eV in five (by up to 1.2 eV, or about 50%), and in a sixth only one of them found a minimum with the molecule whole. So a lower structure is missed in a few per cent or more. In 25 cases, 1.3 to 2 times the area moved the energy by 0.02 eV on average (1%), and 0.19 at most. On ten metallic faces two more held layers moved CO's and O's energies by 0.06 eV on average (2%), and by 0.13 at most. ", "notes": ["The energies count from a single molecule, but its vapour can be largely dimers or larger clusters, from which it would bind less strongly."], "doubts": ["Some of these results are doubtful; see the notes after them."], "adsorption_energy_eV": {"r²SCAN+rVV10": -4.27, "rev-vdW-DF2": -3.98, "vdW-DF2": null}, "why_null": {"vdW-DF2": "It didn't keep this form in that functional. It is split into ClIn (bonded to the surface's Ti) and 2 × Cl (bonded to the surface's Ti). Within the adsorbate 2 In–Cl bonds opened."}, "agreement": "The 2 functionals agree on the sign. They span 0.29 eV, or 7% of r²SCAN+rVV10's value.", "in_r²SCAN+rVV10": {"geometry": {"about": "A bond here is a distance within 0.4 Å of the sum of two covalent radii, or 0.3 Å with H.", "binding": "3 of its Cl are each bonded to 1 Ti of the surface.", "bonds_to_the_surface": {"adsorbate Cl (which had bonds to 1 In) to surface Ti (which had 5 N among its neighbours)": {"ang": [2.45, 2.45, 2.49], "bond_index_ICOBI": [0.48, 0.48, 0.44]}}, "height_of_its_lowest_Cl_over_the_outermost_N_and_Ti_ang": 2.51, "its_most_changed_bonds_free_and_adsorbed_ang": {"In–Cl": [[2.298, 2.816], [2.298, 2.815], [2.298, 2.702]]}, "largest_move_in_the_slab_but_for_H_ang": {"Ti": 0.17}, "shortest_distance_to_its_periodic_images_ang": 6.5}, "parts_of_the_energy_eV": {"straining_the_slab": 0.83, "straining_the_adsorbate": 4.09, "joining_the_two_in_those_shapes": -9.19}, "rVV10's_term_within_the_whole_eV": -0.46, "bader_charges_e": {"net_on_the_adsorbate's_atoms": -1.44, "at_its_closest_bonds_before_and_after": {"adsorbate Cl (which had bonds to 1 In)": [-0.54, -0.72], "surface Ti (which had 5 N among its neighbours)": [1.84, 1.94]}}, "dipole_of_the_free_adsorbate_debye": 0.0, "work_function_clean_and_covered_eV": [2.78, 4.12], "d_band_centre_of_the_clean_site_from_the_fermi_level_eV": {"Ti": 0.83}, "vibrations": {"about": "Harmonic and unscaled. The slab is fixed but for atoms bonded to the adsorbate (unless 6.5 or more times as heavy as their partner), so some modes are partly the slab's. The zero-point change is with all of it fixed. The adsorbed list has only modes with over 12% of their kinetic energy on the adsorbate. Modes against the surface are rough, and those under 100 cm⁻¹ aren't listed.", "free_per_cm": [392, 392, 344], "adsorbed_per_cm": [312, 273, 221, 201, 195, 156, 137, 129], "change_of_zero_point_energy_on_adsorption_eV": 0.01}, "other_relaxed_structures": [{"binding": "3 of its Cl are each bonded to 1 Ti of the surface; its In is bonded to 1 Ti of the surface.", "closest_bonds": ["adsorbate Cl (which had bonds to 1 In) to surface Ti (which had 5 N among its neighbours), 2.44 Å", "adsorbate Cl (which had bonds to 1 In) to surface Ti (which had 5 N among its neighbours), 2.46 Å"], "energy_from_the_same_zero_eV": -4.09}], "structure": {"about": "In Å, from the slab's nearest atom, with z along the outward normal.", "cell_ang": [[10.77, 0.0, 0.0], [0.0, 10.77, 0.0], [0.0, 0.0, 27.0]], "adsorbate": ["In 2.16 -0.04 4.05", "Cl 4.19 1.06 2.43", "Cl 2.58 -2.16 2.42", "Cl -0.14 0.20 2.44"], "nearest_atoms_of_the_slab": ["Ti 0.00 0.00 0.00", "Ti 4.14 0.83 0.00", "Ti 2.49 -1.67 -0.01", "N 2.90 -3.76 -0.10", "N 3.72 2.92 -0.08", "N -0.42 2.09 -0.08", "N 6.23 1.24 -0.06", "N -2.09 -0.42 -0.06", "N 4.57 -1.25 -0.06", "N 0.40 -2.09 -0.06", "N 2.07 0.41 -0.05", "Ti 4.97 -3.32 -0.16", "Ti 0.83 -4.15 -0.16", "Ti 5.80 3.30 -0.16", "Ti -2.48 1.65 -0.16", "Ti 1.66 2.48 -0.16"]}}, "as_the_other_functionals_relaxed_it": {"rev-vdW-DF2": {"lattice_longer_by_percent": 0.1, "bond_from_its_Cl_to_Ti_ang": 2.45}}, "orbital_levels_from_the_vacuum_eV": {"about": "An empty level within 1.2 eV of the vacuum is left out.", "r²SCAN+rVV10": {"free_adsorbate": {"highest_filled": -8.33, "lowest_empty": -3.54}}}, "notes_on_the_results": {"doubts": ["It counts as whole, but has 2 In–Cl bonds stretched by over 18%, and so has gone part of the way to a reaction."]}, "runs_below": "They are those on the slab with its adsorbate, and any that ran out of memory. The references' had like inputs, and are left out with their warnings. The first steps were stopped after six on purpose, which the DFT code can call a failure.", "run_times": ["relaxations with a learned potential, and not DFT (108 atoms): 23 s on one shared H100.", "search for poses with the learned potential PET-MAD-S 1.6.0 and D3 (108 atoms): 612 s on 16 vCPUs (Intel Xeon).", "r²SCAN+rVV10 first steps from several poses in the DFT code, 2 runs (108 atoms): 663 to 747 s each on 8 vCPUs (AMD EPYC).", "r²SCAN+rVV10 forces at displaced structures, for vibrations, in the DFT code (108 atoms): 3,539 s on 8 vCPUs (AMD EPYC).", "r²SCAN+rVV10 single point, 2 runs (108 atoms): 220 to 521 s each on 16 vCPUs (AMD EPYC).", "run in the DFT code that needed more memory: 362 s on 8 vCPUs (AMD EPYC).", "rev-vdW-DF2 relaxation (108 atoms): 161 s on 8 vCPUs (AMD EPYC).", "rev-vdW-DF2 single point (108 atoms): 69 s on 16 vCPUs (AMD EPYC).", "vdW-DF2 relaxation (108 atoms): 150 s on 8 vCPUs (AMD EPYC).", "vdW-DF2 single point (108 atoms): 81 s on 16 vCPUs (AMD EPYC)."]}